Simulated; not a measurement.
{"formula": "Gd6MoO12", "space_group": "R-3", "property": "electric field gradients and quadrupole couplings", "method": {"name": "r²SCAN", "program": "dft", "known_error": "In our tests on 74 crystals, none a known magnet or with a U, 83 quadrupole couplings lay typically 10% from the measured ones, but small ones can be far off, and in four salts with nearly degenerate d orbitals Fe's Mössbauer splittings were mostly 1.6 to 3 times too large."}, "notes": ["The gradients are for atoms at rest. Vzz is the tensor's principal value of largest size. A coupling is the size of eQVzz/h, for the isotope's tabulated quadrupole moment Q (Stone, IAEA, INDC(NDS)-0833, 2021). A site's number counts its element's sites in the structure's order.", "Spin–orbit coupling is left out, which can move the gradients at and beside Gd. In our tests it moved some heavy elements' by next to nothing, and Bi's in Bi₂Se₃ by over half.", "The gradient at Gd is less sure than the known error says: in our tests on three metals, Gd's was 0.4 to 1.6 times the measured one.", "The gradients are those of the magnetic state, whose order, uneven filling of the orbitals or slight distortion can give a site a gradient or an asymmetry that the structure's symmetry forbids. Where it makes a site's atoms differ, the largest is given. An NQR line leaves out the hyperfine field of that order, which would split it.", "The remaining notes are on the crystal's structure and ground state.", "The gap in r²SCAN is typically 20 to 30% too narrow, by our tests.", "r²SCAN can choose the wrong magnetic order, or give one to a crystal that really has none."], "caution": "Some of these results are doubtful; see the notes after them.", "values": {"sites": {"Gd": {"Vzz_1e21_V_per_m2": -25.5, "asymmetry": 0.4, "isotope": "155Gd", "quadrupole_coupling_size_MHz": 785, "highest_NQR_line_MHz": 403}, "Mo": {"Vzz_1e21_V_per_m2": 6.09, "asymmetry": 0.0, "isotope": "95Mo", "quadrupole_coupling_size_MHz": 3.24, "highest_NQR_line_MHz": 0.972}, "O1": {"Vzz_1e21_V_per_m2": 2.26, "asymmetry": 0.94, "Vzz_axis": "at 86° to its shortest bond (to Gd)", "isotope": "17O", "quadrupole_coupling_size_MHz": 1.4, "highest_NQR_line_MHz": 0.374}, "O2": {"Vzz_1e21_V_per_m2": 0.93, "asymmetry": 0.83, "Vzz_axis": "at right angles to c", "isotope": "17O", "quadrupole_coupling_size_MHz": 0.575, "highest_NQR_line_MHz": 0.156}}}, "structure": {"cell": {"a": 9.885, "c": 9.473}, "sites": [["Gd", "18f", 0.0444, 0.2562, 0.6448], ["Mo", "3a", 0, 0, 0], ["O", "18f", 0.0342, 0.2243, 0.4014], ["O", "18f", 0.0391, 0.1812, 0.8895]], "relaxed_in": "r²SCAN", "starting_structure": "a guess, made by putting other elements into another crystal's structure, and relaxing or resizing it with learned potentials"}, "ground_state": {"method": "r²SCAN", "program": "dft", "energy_above_hull_meV_per_atom": 0, "magnetic_order": "antiferromagnetic"}, "notes_on_the_results": {"notes": ["By Löwdin's projections, O1's p orbital along the axis of Vzz holds 1.64 electrons, and the two across it 1.66 each on average; O2's p orbital along the axis of Vzz holds 1.63 electrons, and the two across it 1.65 each on average. These counts move charge from anions to cations, so they compare only between sites with like neighbours, and to about 0.03 electron. So small an imbalance says little about the gradient.", "Where the asymmetry is near 1, Vzz's sign and axis say little."]}, "run_times": {"this_property": ["r²SCAN single point with electric field gradients (19 atoms, 160 k-points, spin-polarised): 33 s on 16 vCPUs (AMD EPYC).", "r²SCAN single point (19 atoms, 160 k-points, spin-polarised): 60 s on 16 vCPUs (Intel Xeon).", "Together these used 25 vCPU-minutes."]}}